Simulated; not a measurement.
{"film": "amorphous In–Ga–Zn oxide (In:Ga:Zn = 2:1:1)", "defect": "one added H", "method": "Plane-wave PAW DFT in VASP 6.6.1, with the potentials In_d, Ga_d_GW, Zn, O and H, at 450 eV, in a periodic amorphous cell of about 72 metal atoms, made self-consistent at the one k-point (¼, ¼, ¼). Each run begins with a rough one in PBEsol, which in a charged cell gives a BRMIX warning, as it starts from neutral atoms. Every run is a single point at a structure that r²SCAN relaxed in our DFT code, in a cell that a learned potential had quenched. A defect's structure is a minimum from a search about one site. It needn't be the lowest there, nor its charge the stable one. The cell has one defect for about 100 O, and a uniform background cancels any charge. Its O are matched to the perfect film's by the least movement, which also names any vacant site, and a distance from the defect is from the nearest of that site and its H. r²SCAN and LAK are meta-GGAs, and HSE06 is a screened hybrid. A hyperfine coupling, as ESR or ENDOR sees it, is between the cell's one unpaired electron and a nucleus, with the atoms at rest, scalar relativity and no spin–orbit coupling. It has an isotropic (Fermi contact) part and a dipolar one, and its principal values include both. The core's polarisation is included for O, and left out for the metals. The nuclear g-factors are 5.586 for ¹H, −0.758 for ¹⁷O, 1.231 for ¹¹⁵In, 1.344 for ⁶⁹Ga and 0.350 for ⁶⁷Zn, from PySCF's table. An atom's spin is that within its own sphere, so the atoms' spins add up to less than one, and H's small sphere holds only about 37% of a neutral H atom's. The spread is the share of the atoms over which the spin lies, by the participation ratio of their spins' sizes. The pattern's standard deviation is that in field of all the ESR lines together, resolved splittings included, from the couplings of all the cell's In, Ga and H, taken as those isotopes, over all directions, at a g of 2 and in a much greater field. It isn't one line's width, and where one nucleus gives most of it, ESR may see separate lines. In, Ga and Zn count as bonded to O within 2.65, 2.35 and 2.5 Å, and to H within 2.45, 2.2 and 2.25, and H to O within 1.3.", "film's_making": "The film is modelled by 8 cubic, periodic and stoichiometric cells of 171 atoms, with no surface and no hydrogen of their own. A learned potential cooled each from a melt, at 10 K/ps from 1,900 to 700 K, at no pressure. r²SCAN relaxed the cells to zero pressure, though a cube keeps a shear stress of about 1 GPa, and aged them: it put a vacancy (neutral, and +2) or a proton at each O, or a hydride beside each metal atom, relaxed, undid that and relaxed again, and kept any form that was over 0.04 eV lower with no O–O or metal–metal bond. A wider search can still find lower ones. A sputtered or ALD film isn't made so, and its structure may differ.", "known_errors": "Such a form is almost never the stable one, and many sites have none. Of about 2,100, 99% lay over the mean of the two neighbouring charges in HSE06, and a neutral H atom by 1.7 to 3.2 eV. In eight small radicals in r²SCAN, each element's largest principal values were on average within 3% of those of PySCF with all electrons. In another, whose spin lies in a p orbital of O, r²SCAN's isotropic part there was 50% too large, and HSE06's 4%. At a Zn with spin in its d shell, the core's term that is left out can exceed the isotropic coupling. In six defects' cells in r²SCAN, four k-points moved the largest isotropic coupling by at most 3%, though in three the gap closed, so a larger cell, which wasn't tried, might not hold the electron so. LAK's and HSE06's values are at r²SCAN's structure, and would differ at their own. No second code has repeated a film.", "lab_check": "Against the largest principal values at ten nuclei, of interstitial Zn in ZnSe, H in CaF₂, muonium in MgO and the radicals ZnH, GaO and InO, HSE06's median miss was 5%, with eight within 30%, which passes our bars of 15% and three quarters. r²SCAN's was 5%, and LAK's 6%. But the only Ga and In among them, in GaO and InO, were 46 and 68% too small in HSE06, 30 and 44% in r²SCAN, and 10 and 12% in LAK. We found no measured coupling of a vacancy, or in a film.", "series": "Hyperfine couplings: added H atoms in amorphous In–Ga–Zn oxide (In:Ga:Zn = 2:1:1)", "cell": {"name": "cell 3, site 140", "atoms_with_no_defect": "In36 Ga18 Zn18 O99", "side_Å": 13.0, "film's_density_g/cm³": 6.1}, "charge": "0", "hydrogen_is": "H on metal", "electrons": "one fewer than O²⁻, OH⁻, H⁻ and H₂ need, as with a neutral H atom or a hole on O", "energy_over_the_mean_of_the_two_neighbouring_charges'_forms_(at_−1,_the_one_that_was_searched_as_H⁻_on_metal)_in_HSE06_in_dft,_which_is_positive_if_this_form_is_never_the_stable_one_eV": 2.26, "spin's_spread": {"r²SCAN": 0.056, "LAK": 0.057, "HSE06": 0.045}, "atom_with_the_most_spin_in_its_sphere": {"r²SCAN": "H 171", "LAK": "H 171", "HSE06": "H 171"}, "nuclei,_which_are_any_H_and_the_atoms_with_the_most_spin_or_contact_density": [{"nucleus": "¹H of atom 171", "neighbours_(and_how_many_O_each_metal_has)": "Zn at 1.80 Å (4 O), Zn at 1.90 Å (4 O), In at 2.02 Å (5 O); nearest O at 2.21 and 2.33 Å", "spin_in_s,_p_and_d": {"r²SCAN": "0.193 0.001 0.000", "LAK": "0.191 0.001 0.000", "HSE06": "0.229 0.001 0.000"}, "isotropic_coupling_MHz": {"r²SCAN": 756, "LAK": 741, "HSE06": 877}, "principal_values_MHz": {"r²SCAN": [754, 755, 760], "LAK": [738, 739, 745], "HSE06": [874, 875, 881]}}, {"nucleus": "¹⁷O of atom 156", "neighbours_(and_how_many_O_each_metal_has)": "Ga at 1.88 Å (5 O), Zn at 2.06 Å (4 O), Zn at 2.07 Å (4 O), In at 2.21 Å (6 O); H at 2.21 Å", "from_the_defect_Å": 2.21, "in_the_perfect_film": "Ga at 1.85 Å (4 O), Zn at 2.06 Å (4 O), Zn at 2.06 Å (4 O), In at 2.20 Å (6 O)", "moved_from_there_Å": 0.05, "spin_in_s,_p_and_d": {"r²SCAN": "0.006 0.093 0.000", "LAK": "0.006 0.099 0.000", "HSE06": "0.006 0.101 0.000"}, "isotropic_coupling_MHz": {"r²SCAN": -45.7, "LAK": -48.5, "HSE06": -47.7}, "principal_values_MHz": {"r²SCAN": [-27.7, -27.9, -81.6], "LAK": [-30.7, -30.8, -84.0], "HSE06": [-28.1, -28.3, -86.7]}}, {"nucleus": "¹⁷O of atom 109", "neighbours_(and_how_many_O_each_metal_has)": "Zn at 1.97 Å (4 O), In at 2.15 Å (4 O), In at 2.16 Å (5 O), In at 2.44 Å (6 O)", "from_the_defect_Å": 2.57, "in_the_perfect_film": "Zn at 1.95 Å (4 O), In at 2.09 Å (5 O), In at 2.16 Å (4 O)", "moved_from_there_Å": 0.13, "spin_in_s,_p_and_d": {"r²SCAN": "0.003 0.078 0.000", "LAK": "0.003 0.080 0.000", "HSE06": "0.003 0.083 0.000"}, "isotropic_coupling_MHz": {"r²SCAN": -23.1, "HSE06": -19.7}, "principal_values_MHz": {"r²SCAN": [-7.9, -8.1, -53.3], "LAK": [-11.4, -11.5, -54.6], "HSE06": [-3.6, -3.7, -51.8]}}, {"nucleus": "⁶⁷Zn of atom 60", "neighbours": "O at 1.91, 1.97, 1.97 and 2.06 Å; H at 1.80 Å; nearest metal Ga at 2.93 Å", "from_the_defect_Å": 1.8, "in_the_perfect_film": "O at 1.88, 1.95, 1.98 and 2.06 Å; nearest metal Zn at 3.06 Å", "moved_from_there_Å": 0.16, "spin_in_s,_p_and_d": {"r²SCAN": "-0.006 -0.007 0.066", "LAK": "-0.007 -0.009 0.073", "HSE06": "-0.007 -0.007 0.056"}, "isotropic_coupling_MHz": {"r²SCAN": -26.8, "LAK": -26.5, "HSE06": -30.5}, "principal_values_MHz": {"r²SCAN": [-12.8, -28.9, -38.6], "LAK": [-11.4, -28.7, -39.4], "HSE06": [-17.6, -33.1, -40.7]}}, {"nucleus": "⁶⁷Zn of atom 57", "neighbours": "O at 1.92, 1.95, 2.06 and 2.07 Å; H at 1.90 Å; nearest metal Zn at 3.04 Å", "from_the_defect_Å": 1.9, "in_the_perfect_film": "O at 1.95, 1.96, 2.06 and 2.06 Å; nearest metal Zn at 3.11 Å", "moved_from_there_Å": 0.14, "spin_in_s,_p_and_d": {"r²SCAN": "-0.004 -0.004 0.037", "LAK": "-0.004 -0.004 0.039", "HSE06": "-0.005 -0.003 0.030"}, "isotropic_coupling_MHz": {"r²SCAN": -16.8, "LAK": -16.2, "HSE06": -19.9}, "principal_values_MHz": {"r²SCAN": [-9.6, -16.6, -24.2], "LAK": [-8.6, -15.9, -24.0], "HSE06": [-13.5, -20.0, -26.2]}}, {"nucleus": "¹¹⁵In of atom 21", "neighbours": "O at 2.05, 2.12, 2.16, 2.19 and 2.23 Å; H at 2.02 Å; nearest metal Zn at 3.01 Å", "from_the_defect_Å": 2.02, "in_the_perfect_film": "O at 2.05, 2.09, 2.12, 2.17 and 2.21 Å; nearest metal Ga at 3.00 Å", "moved_from_there_Å": 0.07, "spin_in_s,_p_and_d": {"r²SCAN": "-0.005 0.002 0.016", "LAK": "-0.004 0.002 0.015", "HSE06": "-0.007 0.002 0.018"}, "isotropic_coupling_MHz": {"r²SCAN": -134, "LAK": -111, "HSE06": -186}, "principal_values_MHz": {"r²SCAN": [-104, -147, -151], "LAK": [-81, -125, -128], "HSE06": [-150, -203, -206]}}, {"nucleus": "¹¹⁵In of atom 5", "neighbours": "O at 2.19, 2.20, 2.21, 2.21, 2.23 and 2.29 Å; nearest metal Zn at 3.25 Å", "from_the_defect_Å": 3.28, "in_the_perfect_film": "O at 2.19, 2.20, 2.21, 2.22, 2.24 and 2.27 Å; nearest metal Zn at 3.23 Å", "moved_from_there_Å": 0.11, "spin_in_s,_p_and_d": {"r²SCAN": "-0.001 -0.001 0.001", "LAK": "-0.002 -0.002 0.001", "HSE06": "-0.001 -0.001 0.001"}, "isotropic_coupling_MHz": {"r²SCAN": -36.7, "LAK": -41.7, "HSE06": -35.6}, "principal_values_MHz": {"r²SCAN": [-36.1, -36.6, -37.5], "LAK": [-41.0, -41.6, -42.5], "HSE06": [-34.9, -35.6, -36.2]}}], "ESR_pattern's_standard_deviation_mT": {"whole": {"r²SCAN": 20.1, "LAK": 18.6, "HSE06": 25.4}, "without_the_nucleus_that_adds_most": {"r²SCAN": 14.6, "LAK": 13.1, "HSE06": 16.5}}, "run_times": ["r²SCAN single point with spin, and hyperfine couplings, in VASP (172 atoms): 2,263 s on 16 vCPUs (AMD EPYC).", "LAK single point with spin, and hyperfine couplings, in VASP (172 atoms): 2,270 s on 16 vCPUs (AMD EPYC).", "HSE06 single point with spin, and hyperfine couplings, in VASP (172 atoms): 3,632 s on 32 vCPUs (Intel Xeon)."]}